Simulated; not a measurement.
{"formula": "TiIn2", "space_group": "P4/mmm", "property": "orbital make-up of the electronic states", "method": {"name": "r²SCAN, with Löwdin's projections of the states", "program": "our DFT code", "known_error": "In our tests on 61 crystals, our DFT code and VASP agreed within 0.05 eV on a centre and 1 point on a share nine times in ten, but another choice of orbitals often changes a share by 10 to 60% of itself, and typically moves a centre by 0.1 eV, or by 0.3 for an early metal's d and 0.7 for a metal's p."}, "notes": ["Our DFT code projects the states on free atoms' orbitals, made orthogonal by Löwdin's method, and our own script averages over energy, so counts and shares are approximate.", "A shell's centre is the mean energy of the middle 80% of its filled states, over all its element's atoms, and its marks are the means around their 10% and 90% points. Its count includes its share of the bonds, so a formally empty shell has one too.", "Energies are from the Fermi level, and states are counted down to −17 eV. A shell may have gaps between its marks, so its centre is a mean and needn't be a level. Weight in a distant band can pull a mark far out, and the centre too.", "Densities of states are of both spins, and are converged to about 5%, except beside narrow peaks and in dips. Those at the Fermi level are averaged over about 0.1 eV, so beside a steep edge they take in its tail.", "The rest of the states lies in shells that aren't named, such as most elements' outer s, or in no orbital, as between the atoms. Most metals' empty p shells aren't projected on, so their neighbours' counts and shares take in part of that weight.", "These states are calculated without spin–orbit coupling, which would split In 5p.", "The remaining notes are on the crystal's structure and ground state.", "r²SCAN can give a metal moments that are too large, or that the real one lacks, and can choose the wrong order."], "values": {"filled_shells": {"Ti 3d": {"electrons_per_atom": 2.9, "centre_eV": -1.45, "lower_mark_eV": -3.9, "upper_mark_eV": -0.3}, "In 5s": {"electrons_per_atom": 1.1, "centre_eV": -5.75, "lower_mark_eV": -8.6, "upper_mark_eV": -2.3}, "In 5p": {"electrons_per_atom": 2.2, "centre_eV": -2.91, "lower_mark_eV": -7.1, "upper_mark_eV": -0.7}}, "states_at_the_fermi_level_per_eV_per_atom": 0.47, "mean_states_per_eV_per_atom_in_ranges_from_the_fermi_level": {"−1.5 to 0 eV": 0.72, "−0.3 to 0 eV": 0.51, "0 to 0.3 eV": 0.42, "0 to 1.5 eV": 0.71}, "shares_at_the_fermi_level_percent": {"Ti 3d": 53, "In 5p": 35, "In 5s": 7, "the rest": 5}, "states_at_the_fermi_level_per_eV_per_atom_of_its_element": {"Ti 3d": 0.75, "In 5s": 0.052, "In 5p": 0.25}}, "structure": {"cell": {"a": 3.037, "c": 7.106}, "sites": [["Ti", "1a", 0, 0, 0], ["In", "2h", 0.5, 0.5, 0.2982]], "relaxed_in": "r²SCAN", "starting_structure": "a calculated one from the Alexandria database"}, "ground_state": {"method": "r²SCAN", "program": "our DFT code", "energy_above_hull_meV_per_atom": 62, "magnetic_order": "ferromagnetic"}, "notes_on_the_results": {"notes": ["Within 1.5 eV of the Fermi level the density of states, per eV and atom and averaged over about 0.1 eV, is highest (1.29) at the upper end of that range. Within 1.5 eV of the Fermi level it is lowest (0.38) at +0.30 eV."]}, "run_times": {"this_property": ["Our DFT code, r²SCAN single point with density of states, 2 runs (3 atoms, 720 k-points, 4,840-point k-mesh for the density of states, spin-polarised): 53 to 80 s each on 4 vCPUs (Intel Xeon)."]}}